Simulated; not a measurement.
{"formula": "NbW", "space_group": "P4/nmm", "property": "orbital make-up of the electronic states", "method": {"name": "r²SCAN, with Löwdin's projections of the states", "program": "our DFT code", "known_error": "In our tests on 61 crystals, our DFT code and VASP agreed within 0.05 eV on a centre and 1 point on a share nine times in ten, but another choice of orbitals often changes a share by 10 to 60% of itself, and typically moves a centre by 0.1 eV, or by 0.3 for an early metal's d and 0.7 for a metal's p."}, "notes": ["Our DFT code projects the states on free atoms' orbitals, made orthogonal by Löwdin's method, and our own script averages over energy, so counts and shares are approximate.", "A shell's centre is the mean energy of the middle 80% of its filled states, over all its element's atoms, and its marks are the means around their 10% and 90% points. Its count includes its share of the bonds, so a formally empty shell has one too.", "Energies are from the Fermi level, and states are counted down to −17 eV. A shell may have gaps between its marks, so its centre is a mean and needn't be a level. Weight in a distant band can pull a mark far out, and the centre too.", "Densities of states are of both spins, and are converged to about 5%, except beside narrow peaks and in dips. Those at the Fermi level are averaged over about 0.1 eV, so beside a steep edge they take in its tail.", "The rest of the states lies in shells that aren't named, such as most elements' outer s, or in no orbital, as between the atoms. Most metals' empty p shells aren't projected on, so their neighbours' counts and shares take in part of that weight.", "These states are calculated without spin–orbit coupling, which would split W 5d."], "structure": {"origin_choice": 2, "cell": {"a": 4.546, "c": 6.495}, "sites": [["Nb", "2a", 0.75, 0.25, 0], ["Nb", "2c", 0.25, 0.25, 0.2542], ["W", "2b", 0.75, 0.25, 0.5], ["W", "2c", 0.25, 0.25, 0.7424]], "relaxed_in": "r²SCAN", "starting_structure": "a calculated one from the Alexandria database"}, "values": {"filled_shells": {"Nb 4d": {"electrons_per_atom": 4.3, "centre_eV": -1.98, "lower_mark_eV": -4.1, "upper_mark_eV": -0.5}, "W 5d": {"electrons_per_atom": 4.9, "centre_eV": -2.27, "lower_mark_eV": -4.1, "upper_mark_eV": -0.6}}, "states_at_the_fermi_level_per_eV_per_atom": 0.56, "mean_states_per_eV_per_atom_in_ranges_from_the_fermi_level": {"−1.5 to 0 eV": 1.23, "−0.3 to 0 eV": 0.82, "0 to 0.3 eV": 0.51, "0 to 1.5 eV": 0.44}, "shares_at_the_fermi_level_percent": {"Nb 4d": 48, "W 5d": 32, "the rest": 20}, "states_at_the_fermi_level_per_eV_per_atom_of_its_element": {"Nb 4d": 0.54, "W 5d": 0.36}}, "ground_state": {"method": "r²SCAN", "program": "our DFT code", "energy_above_hull_meV_per_atom": 10, "magnetic_order": "none"}, "notes_on_the_results": {"notes": ["Within 1.5 eV of the Fermi level the density of states, per eV and atom and averaged over about 0.1 eV, is highest (1.63) at −0.85 eV. It stays above half of that from −2.53 to −0.18 eV, which reaches beyond those 1.5 eV. Within 1.5 eV of the Fermi level it is lowest (0.35) at +0.75 eV.", "The remaining notes are on the crystal's structure and ground state.", "The crystal lies 10 meV per atom above another structure of this formula, one from OQMD in space group Fd-3m."]}, "run_times": {"this_property": ["Our DFT code, r²SCAN single point with density of states (8 atoms, 384 k-points, 2,250-point k-mesh for the density of states): 33 s on 16 vCPUs (Intel Xeon)."]}}